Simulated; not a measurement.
{"film": "amorphous InGaZnO₄ of low density (5.53 g/cm³)", "defect": "an oxygen vacancy", "method": "Plane-wave PAW DFT in VASP 6.6.1, with the potentials In_d, Ga_d_GW, Zn, O and H, at 450 eV, in a periodic amorphous cell of about 72 metal atoms, made self-consistent at the one k-point (¼, ¼, ¼). Each run begins with a rough one in PBEsol, which in a charged cell gives a BRMIX warning, as it starts from neutral atoms. Every run is a single point at a structure that r²SCAN relaxed in our DFT code, in a cell that a learned potential had quenched. A defect's structure is a minimum from a search about one site. It needn't be the lowest there, nor its charge the stable one. The cell has one defect for about 100 O, and a uniform background cancels any charge. Its O are matched to the perfect film's by the least movement, which also names any vacant site, and a distance from the defect is from the nearest of that site and its H. r²SCAN and LAK are meta-GGAs, and HSE06 is a screened hybrid. A quadrupole coupling, as NMR sees it, is C_Q = eQV_zz/h, where V_zz is the largest principal value in size of the electric field gradient at the nucleus, with the atoms at rest and no spin. η is that tensor's asymmetry, from 0 to 1, and near 1 the sign of C_Q means little. Q is 2.85783 for ²H, −25.58 for ¹⁷O, 772 for ¹¹⁵In, 107 for ⁷¹Ga and 122 for ⁶⁷Zn, in mb (Pyykkö, Mol. Phys. 116, 1328, 2018), the last good to 8%. The cores are frozen, so their polarisation is left out. The atoms described are any H, any hydroxyl's O, the nearest metal to any H on metal and, where electrons are trapped, the nearby metal or pair of metals whose spheres gain most s electrons in r²SCAN. Beside an H, those must also match the metals that hold the electrons in our DFT code. If that leaves no O or no metal, the most changed one is added, which is that within 4 Å whose 1s level the defect moves most, up or down. In, Ga and Zn count as bonded to O within 2.65, 2.35 and 2.5 Å, and to H within 2.45, 2.2 and 2.25, and H to O within 1.3.", "film's_making": "The film is modelled by 8 cubic, periodic and stoichiometric cells of 168 atoms, with no surface and no hydrogen of their own. A learned potential cooled each from a melt, at 10 K/ps from 1,900 to 700 K, in a swollen box that it then released, which left it less dense, with wider voids. r²SCAN relaxed the cells to zero pressure, though a cube keeps a shear stress of about 1 GPa, and aged them: it put a vacancy (neutral, and +2) or a proton at each O, or a hydride beside each metal atom, relaxed, undid that and relaxed again, and kept any form that was over 0.04 eV lower with no O–O or metal–metal bond. A wider search can still find lower ones. A sputtered or ALD film isn't made so, and its structure may differ.", "known_errors": "Against PySCF's r²SCAN with all electrons in 11 small molecules, the gradients at In, Ga and Zn were on average 10 to 12% too small with the usual potentials, and 2 to 4% with semicore ones, which free the next s and p shells. With either they were about 4% too small at O, and 3% too large at H. In four cells of amorphous InGaZnO₄, semicore potentials raised In's by 10%, Ga's by 9% and Zn's by 4%. No value here is corrected for that. In five defects' cells with the usual potentials, a cutoff of 600 eV or four k-points moved an element's in r²SCAN by under 1% on average. No larger cell was tried, and no second code has repeated a film.", "lab_check": "Against seven measured couplings of Zn, Ga and O in crystalline oxides and hydroxides, r²SCAN's median miss was 20%, which misses our bar of 15%, LAK's 20% and HSE06's 18%. r²SCAN's were 20 to 26% too small at three Ga, 43% at the one Zn, and up to 17% too large at three O. With semicore potentials, which we tried afterwards, its median miss was 18%. We found none at In or H, or in a film.", "series": "Quadrupole couplings: oxygen vacancies in amorphous InGaZnO₄ of low density (5.53 g/cm³)", "cell": {"name": "cell 1, site 158", "atoms_with_no_defect": "In24 Ga24 Zn24 O96", "side_Å": 13.11, "film's_density_g/cm³": 5.53}, "charge": "+2", "metals_about_the_vacant_site_in_the_perfect_film": "In2Ga", "atoms_within_4_Å_of_the_defect_or_described_below,_by_their_numbers_in_this_cell,_xyz_in_Å": "the vacant site: 0.00 0.00 0.00; In 17: 0.84 -0.48 -2.27; O 138: 0.35 -2.45 0.72; O 100: 1.91 1.11 -1.39; O 125: -1.12 0.29 -2.44; O 136: -2.46 -1.60 0.22; Ga 38: -0.63 -1.94 2.18; In 23: 2.50 1.54 0.62; Zn 55: 2.24 -2.05 0.71; O 132: -1.69 -0.50 2.61; O 149: 1.54 1.39 2.49; O 83: 2.42 -1.74 -1.34; In 11: -2.94 -0.44 -1.51; O 124: 3.29 -0.40 0.74; O 153: 0.09 -2.59 -2.34; O 122: 1.23 3.36 0.78; O 109: 0.99 -1.71 3.28", "nuclei": [{"nucleus": "¹⁷O of atom 109", "is": "the most changed O within 4 Å", "neighbours_(and_how_many_O_each_metal_has)": "Ga at 1.89 Å (4 O), Ga at 1.90 Å (4 O), Ga at 1.97 Å (4 O)", "from_the_defect_Å": 3.83, "in_the_perfect_film": "Ga at 1.84 Å (4 O), Ga at 1.86 Å (4 O), Zn at 2.22 Å (5 O)", "moved_from_there_Å": 0.52, "in_the_perfect_film_in_r²SCAN": {"C_Q_MHz": 4.97, "η": 0.48}, "C_Q_MHz": {"r²SCAN": 5.87, "LAK": 5.55, "HSE06": 6.07}, "η": {"r²SCAN": 0.09, "LAK": 0.08, "HSE06": 0.09}}, {"nucleus": "¹¹⁵In of atom 23", "is": "the most changed metal within 4 Å", "neighbours": "O at 2.10, 2.12, 2.14, 2.22, 2.36 and 2.46 Å; nearest metal Zn at 3.07 Å", "from_the_defect_Å": 3.0, "in_the_perfect_film": "O at 2.08, 2.09, 2.13, 2.14 and 2.17 Å; nearest metal Zn at 3.08 Å", "moved_from_there_Å": 0.97, "in_the_perfect_film_in_r²SCAN": {"C_Q_MHz": -182, "η": 0.62}, "C_Q_MHz": {"r²SCAN": 288, "LAK": 284, "HSE06": 303}, "η": {"r²SCAN": 0.07, "LAK": 0.07, "HSE06": 0.07}}], "other_atoms_within_4_Å": {"columns": "the atom (and its neighbours), its distance from the defect in Å, C_Q in MHz in the perfect film in r²SCAN, the same here in r²SCAN, LAK and HSE06, and η here in r²SCAN", "rows": ["In 17 (5 O, was 6 O) 2.47 -161 247 242 257 0.23", "O 138 (GaZn2, was GaZn3) 2.57 -2.42 5.14 4.79 5.30 0.49", "O 100 (In3, was In3Zn) 2.61 2.93 6.52 6.06 6.79 0.30", "O 125 (In3) 2.70 5.92 6.12 5.65 6.41 0.18", "O 136 (In3, was In3Ga) 2.94 3.21 -3.93 -3.73 -4.12 0.83", "Ga 38 (4 O) 2.99 16.8 -27.3 -27.4 -28.3 0.64", "Zn 55 (4 O, was 5 O) 3.12 14.9 25.3 25.8 25.9 0.30", "O 132 (InGa2) 3.15 5.12 4.32 3.97 4.49 0.93", "O 149 (InGaZn) 3.24 4.20 4.48 4.10 4.64 0.45", "O 83 (InGaZn2) 3.27 2.28 2.58 2.49 2.71 0.23", "In 11 (6 O) 3.34 -155 -126 -122 -132 0.49", "O 124 (In2Zn2) 3.40 2.42 2.30 2.13 2.42 0.76", "O 153 (InGa2, was InGa2Zn) 3.49 -3.48 3.69 3.46 3.87 0.89", "O 122 (InGa2Zn) 3.66 -2.98 -3.68 -3.47 -3.82 0.77"]}, "run_times": ["r²SCAN ground state, with core levels and field gradients, in VASP, 2 runs (167 to 168 atoms): 768 to 1,008 s each on 16 vCPUs (AMD EPYC).", "LAK ground state, with core levels and field gradients, in VASP (167 atoms): 1,048 s on 16 vCPUs (Intel Xeon).", "HSE06 ground state, with core levels and field gradients, in VASP (167 atoms): 3,672 s on 16 vCPUs (AMD EPYC)."]}